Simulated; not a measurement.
{"conductor": "W (bcc)", "boundary": "Σ65 (970)[001] symmetric tilt boundary", "disorientation_deg": 14.2, "series": ["The resistance of grain boundaries in W (bcc): symmetric tilt about [001]", "The resistance of the Σ65 (970)[001] symmetric tilt boundary in cubic conductors"], "method": "Landauer transmission at zero bias between two semi-infinite perfect crystals, from plane-wave PAW DFT in our DFT code, in r²SCAN, PBEsol, LAK (the meta-GGA of Lebeda, Aschebrock and Kümmel) and PBEsol+SOC (with spin–orbit coupling), all on one structure. The junction's potential comes from a slab of 187 atoms, with about 15 Å or more of each crystal, k-points that span 38 Å or more, a Gaussian smearing of 0.1 eV and no search for lower electronic states. Each crystal's potential comes from a bulk run of its own. The plane waves fade out smoothly around 330 eV in r²SCAN, 330 eV in PBEsol, 570 eV in LAK and 330 eV in PBEsol+SOC. The conductance per area, G, is averaged over the electrons' energies at 300 K, with the atoms at rest, and is summed over 1,225 inequivalent k-points in r²SCAN, which the program refined. With G₁ and G₂ the perfect crystals' ballistic conductances, the specific resistance is 1/G − (1/G₁ + 1/G₂)/2, a formula that takes the arriving electrons' directions to be randomised. 1 fΩ m² is 10⁻¹⁵ Ω m². In r²SCAN, PBEsol, LAK and PBEsol+SOC we left out the program's second self-consistent run, at 300 K and on refined k-points.", "structure_found_by": "The clean boundary is flat, ordered and at 0 K. 1,624 trials on interatomic potentials, ranked by the learned potential PET-MAD, proposed its forms. r²SCAN relaxed the best in a periodic bicrystal, whose boundaries are about 16 Å apart, and this is the lowest that ended soundly, or the simplest that ties with it. It was then set between two perfect crystals at r²SCAN's lattice, which were held at the offset of that bicrystal's grains, and r²SCAN relaxed the 22 Å between them again, in a slab with about 7 Å or more of each.", "tests": "On 15 ordered grain boundaries in 11 conductors, 25 Å of each crystal in the slab changed the resistance by at most 0.5%. Relaxing a region about 10 Å thicker around each of those boundaries changed its resistance by at most 2%. As a second code, SIESTA with TBtrans repeated 200 of our smaller ordered boundaries in PBEsol, on the same structures and by the same formula. Of those, 95 had a guest, and 183 were drawn at random. It gave no result on 2 more. Our DFT code's whole resistance differed from SIESTA's by a median 1.3%, and by at most 20%.", "lab_check": "This method missed its lab check. As a share of what measured polycrystals show for each boundary crossed, which is itself uncertain by up to twofold, the median resistance of clean coincidence boundaries was about 90% in Al, 20% in Cu and 20% in Ni. Against less certain measurements it was about 50% in Au and 80% in Mo. Aluminium's coherent twin resisted 9 times as much as in its one measurement, in each of two programs. Earlier studies by this method missed too, as real boundaries in bulk metals resisted more than the calculated ones.", "results": {"r²SCAN": {"specific_resistance_fOhm_m2": 1.01, "conductance_per_fOhm_m2": 0.4472, "perfect_crystal's_ballistic_conductance_per_fOhm_m2": 0.816, "percent_of_channels_reflected": 45.2, "program's_estimate_of_the_k_sum's_error_in_the_conductance_percent": 0.9}, "PBEsol": {"specific_resistance_fOhm_m2": 0.884, "conductance_per_fOhm_m2": 0.5004, "perfect_crystal's_ballistic_conductance_per_fOhm_m2": 0.897, "percent_of_channels_reflected": 44.2, "program's_estimate_of_the_k_sum's_error_in_the_conductance_percent": 0.8}, "LAK": {"specific_resistance_fOhm_m2": 1.28, "conductance_per_fOhm_m2": 0.3727, "perfect_crystal's_ballistic_conductance_per_fOhm_m2": 0.712, "percent_of_channels_reflected": 47.7, "program's_estimate_of_the_k_sum's_error_in_the_conductance_percent": 0.8}, "PBEsol+SOC": {"specific_resistance_fOhm_m2": 1.03, "conductance_per_fOhm_m2": 0.4274, "perfect_crystal's_ballistic_conductance_per_fOhm_m2": 0.763, "percent_of_channels_reflected": 44.0, "program's_estimate_of_the_k_sum's_error_in_the_conductance_percent": 0.8}}, "range_across_methods_as_percent_of_their_mean": 37.5, "resistivity_that_one_such_boundary_across_a_line_every_10_nm_would_add_uOhm_cm": {"r²SCAN": 10.1, "PBEsol": 8.84, "LAK": 12.8, "PBEsol+SOC": 10.3}, "copper_calculated_likewise": {"boundary": "Σ5 (210)[001] symmetric tilt boundary", "specific_resistance_fOhm_m2": {"r²SCAN": 0.142, "PBEsol": 0.14, "LAK": 0.146}, "this_boundary's_over_that": {"r²SCAN": 7.1, "PBEsol": 6.3, "LAK": 8.8}}, "the_boundary": {"about": "In r²SCAN, for the clean boundary in the periodic bicrystal. A bond joins atoms within 3.83 Å. An atom is disturbed if its neighbours lie, as a root mean square, over a tenth of the shortest bond from their places in either grain.", "lattice_constants_A": [3.169, 3.169, 3.169], "energy_J_m2": 2.039, "excess_volume_A3_per_A2": 0.17, "repeat's_area_A2": 57.3, "the_boundary's_plane_is": "no mirror or glide plane", "disturbed_atoms_per_nm2": 29.7, "net_bonds_missing_per_nm2": 1.7, "shortest_distances_A": {"bicrystal": {"W–W": 2.48}, "bulk": {"W–W": 2.74}}}, "its_electrons": {"method": "r²SCAN", "percent_reflected_at_0.15_eV_below_the_Fermi_level_at_it_and_0.15_eV_above": [44, 45, 46], "least_and_most_Bader_charge_e": {"between_the_crystals": {"W": [-0.06, 0.08]}, "in_the_lower_crystal": {"W": 0.01}}}, "structure": {"repeat_in_the_plane_A": [[3.169, 0.0, 0.0], [-1.5845, 18.066, 0.0]], "lower_crystal": {"fills_the_heights_below_A": 4.989, "vectors_A": [[3.169, 0.0, 0.0], [1.5845, 18.066, 0.0], [1.5845, 2.2235, 0.2779]], "atoms_A": [["W", 1.984, 6.801, 7.907]]}, "atoms_between_A": [["W", 0.405, 2.631, 5.121], ["W", 1.986, 4.857, 5.402], ["W", 0.395, 7.078, 5.685], ["W", 1.973, 9.3, 5.96], ["W", 0.387, 11.523, 6.234], ["W", -1.191, 13.751, 6.515], ["W", 0.405, 15.973, 6.799], ["W", 0.417, 0.125, 7.075], ["W", 2.005, 2.348, 7.345], ["W", 0.409, 4.58, 7.624], ["W", 1.972, 6.801, 7.915], ["W", 0.368, 9.015, 8.191], ["W", 1.95, 11.24, 8.454], ["W", 0.38, 13.478, 8.729], ["W", -1.172, 15.697, 9.038], ["W", 0.441, 17.903, 9.306], ["W", 0.449, 2.065, 9.559], ["W", 2.012, 4.308, 9.825], ["W", 0.379, 6.531, 10.159], ["W", 1.922, 8.728, 10.424], ["W", 0.322, 10.952, 10.659], ["W", 1.94, 13.206, 10.918], ["W", 0.432, 15.433, 11.294], ["W", -1.098, 17.622, 11.558], ["W", 2.097, 1.768, 11.759], ["W", 0.47, 4.041, 11.998], ["W", 1.927, 6.275, 12.429], ["W", 0.268, 8.452, 12.699], ["W", 1.819, 10.661, 12.857], ["W", 0.278, 12.93, 13.05], ["W", -1.092, 15.19, 13.608], ["W", 0.595, 17.357, 13.863], ["W", 0.629, 1.516, 13.967], ["W", 2.168, 3.764, 14.093], ["W", 0.212, 6.065, 14.824], ["W", 1.694, 8.248, 15.022], ["W", 0.084, 10.472, 15.079], ["W", 1.714, 12.721, 15.131], ["W", 0.802, 3.677, 16.188], ["W", 2.384, 1.417, 16.192], ["W", -0.783, 17.27, 16.195], ["W", 0.811, 15.069, 16.217], ["W", -0.145, 12.726, 17.239], ["W", 1.487, 10.48, 17.302], ["W", -0.123, 8.255, 17.366], ["W", 1.356, 6.074, 17.577], ["W", 2.596, 3.781, 18.281], ["W", 0.966, 1.53, 18.415], ["W", 1.002, 17.374, 18.531], ["W", -0.484, 15.207, 18.786], ["W", 1.297, 12.953, 19.319], ["W", -0.243, 10.679, 19.522], ["W", 1.31, 8.471, 19.687], ["W", -0.346, 6.292, 19.958], ["W", 1.12, 4.058, 20.38], ["W", 2.663, 1.789, 20.623], ["W", -0.482, 17.64, 20.827], ["W", 1.157, 15.452, 21.093], ["W", -0.358, 13.224, 21.459], ["W", 1.259, 10.972, 21.719], ["W", -0.34, 8.748, 21.959], ["W", 1.205, 6.549, 22.225], ["W", 2.744, 4.328, 22.555], ["W", 1.139, 2.084, 22.822], ["W", 1.147, 17.922, 23.077], ["W", -0.411, 15.715, 23.346], ["W", 1.203, 13.496, 23.651], ["W", -0.366, 11.26, 23.927], ["W", 1.215, 9.035, 24.191], ["W", -0.387, 6.82, 24.469], ["W", 1.177, 4.599, 24.758], ["W", 2.753, 2.368, 25.036], ["W", 1.17, 0.143, 25.308], ["W", 1.18, 15.991, 25.585], ["W", -0.393, 13.77, 25.868], ["W", 1.197, 11.542, 26.147], ["W", -0.389, 9.318, 26.423], ["W", 1.191, 7.097, 26.697], ["W", -0.4, 4.875, 26.984]], "upper_crystal": {"fills_the_heights_above_A": 27.116, "vectors_A": [[-3.169, 0.0, 0.0], [-1.5845, -18.066, 0.0], [-1.5845, -2.2235, 0.2779]], "atoms_A": [["W", -0.399, 11.265, 23.92]]}}, "run_times": ["r²SCAN relaxation between two leads, in our DFT code (129 atoms): 22 s on one H100.", "r²SCAN transmission in our DFT code (187 atoms): 745 s on one H100.", "PBEsol transmission in our DFT code (187 atoms): 16,276 s on 32 vCPUs (AMD EPYC 9755).", "LAK transmission in our DFT code (187 atoms): 1,019 s on one H100.", "PBEsol+SOC transmission in our DFT code (187 atoms): 4,881 s on one H100."]}